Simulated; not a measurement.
{"formula": "BaSn2Te3", "space_group": "P-3m1", "property": "refractive index and optical absorption", "method": {"name": "r²SCAN+rVV10 by independent particles, moved to HSE06's gap, without excitons, local fields, phonons or spin–orbit coupling", "program": "dft", "known_error": "In our tests on 54 crystals with direct gaps over 1.2 eV, it missed the refractive index measured below the gap by 3% on average, while Abbe numbers were about a quarter too high, and absorption near the edge was often only half the measured."}, "notes": ["If p, d or f levels of Te form a band edge, spin–orbit coupling mixes them, which can brighten a weak or forbidden transition, though not one that parity forbids.", "The onsets share the error of HSE06's gap. In our tests on 150 semiconductors to which it gave 1 to 4 eV, HSE06 missed the measured gap by 0.3 eV on average, and was up to about 1 eV too narrow in ionic ones.", "The remaining notes are on the crystal's structure and ground state.", "Without spin–orbit coupling, a narrow gap in r²SCAN+rVV10 of a compound of Sb, Te, Hg or Tl can be too wide as well as too narrow.", "With spin–orbit coupling a gap in r²SCAN+rVV10 is usually too narrow, so it needn't be nearer the real one than the gap without."], "caution": "Some of these results are doubtful; see the notes after them.", "structure": {"cell": {"a": 4.63, "c": 11.501}, "sites": [["Ba", "1a", 0, 0, 0], ["Sn", "2d", "1/3", "2/3", 0.3456], ["Te", "1b", 0, 0, 0.5], ["Te", "2d", "1/3", "2/3", 0.8107]], "relaxed_in": "r²SCAN+rVV10", "starting_structure": "a calculated one from the Open Quantum Materials Database"}, "values": {"refractive_index_at_long_wavelengths": 3.88, "electronic_permittivity": 15.0, "refractive_index_at_589_nm": 5.59, "refractive_index_at_589_nm_by_polarisation": {"across c": 5.83, "along c": 5.07}, "birefringence_at_long_wavelengths": 0.261, "birefringence_at_589_nm": 0.764, "abbe_number": null, "onset_of_direct_absorption_at_1_per_μm_eV": 1.41, "onset_above_band_gap_eV": 0.29, "onset_of_direct_absorption_at_10_per_μm_eV": 1.78, "direct_absorption_at_589_nm_per_μm": 31, "efficiency_of_an_ideal_solar_cell_0.5_μm_thick_by_direct_absorption_percent": 26.0}, "ground_state": {"method": "r²SCAN+rVV10", "program": "dft", "energy_above_hull_meV_per_atom": 62, "magnetic_order": "none"}, "notes_on_the_results": {"notes": ["Every transition is moved up by 0.20 eV, which makes the least direct gap 1.12 eV, as in HSE06. That is also its band gap.", "The transition across r²SCAN+rVV10's least direct gap, at Γ, is weak: its Kane energy 2|p|²/m is 0.40 eV, as a mean over polarisations (0.00 across c and 1.2 along c). The first transition at that point whose mean Kane energy is 1 eV or more lies 0.32 eV higher.", "The polarisations' onsets lie close together: their spread, from where one reaches 1 per μm to where all do, is 0.01 eV.", "Up to 8 eV, the mean ε₂, smoothed by 0.1 eV, has a peak of 31 at 3.2 eV.", "Light of 589 nm lies above the direct gap, so the index there is the real part of a complex one, which we haven't tested and which can change fast with the wavelength. The mean index doesn't rise from 656 nm to 486, where it is 5.25 and 4.68, so it has no Abbe number.", "Sunlight (AM1.5G) offers 43.9 mA/cm² above the band gap of 1.12 eV, of which a film 500 nm thick on a mirror, with no reflection at its front, absorbs 34.6. With only the radiative loss of a perfect absorber with that gap, a film's efficiency would be 26.0%.", "Spin–orbit coupling, which is left out, narrows the least direct gap by 0.19 eV, and may move the onsets by as much."]}, "run_times": {"this_property": ["HSE06 single point with band energies (6 atoms, 72 k-points, bands at 1 k-point): 20 s on 16 vCPUs (AMD EPYC).", "r²SCAN+rVV10 single point with independent-particle optics, 2 runs (6 atoms, 144 k-points): 16 s (1 k-point for the optics, 16 empty bands) and 3.0 min (42 empty bands, k·p interpolation between the k-points) on 4 vCPUs (AMD EPYC).", "Together these used 18 vCPU-minutes."]}}